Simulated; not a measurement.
{"formula": "AgScF4", "space_group": "P2_1/c", "property": "Seebeck coefficient against doping and temperature", "of": {"carriers": "electrons"}, "method": {"name": "Boltzmann equation at a constant relaxation time, on HSE06's bands with spin–orbit coupling, as our own script fitted them to its levels and r²SCAN's", "program": "The DFT code and BoltzTraP2 26.3.1", "known_error": "In our only tests with gaps over 1 eV in r²SCAN, on three oxides and TiCoSb, whose gaps reach 2.2 eV, it fell short of all 14 measured coefficients, typically by a third."}, "notes": ["BoltzTraP2 interpolated the bands from 146 k-points that symmetry leaves distinct, and misses further points near the edges by about 1 meV.", "Each mass is that of one parabolic band with as many electrons and the same conductivity or Seebeck coefficient.", "The values without an axis are for grains of all orientations side by side. In so low a symmetry the axes are the conductivity's principal ones, which are found anew at each doping and temperature.", "While one sign of carrier conducts, the coefficient depends on how the relaxation time changes with energy, and not on its length. The second set of values has scattering in proportion to the density of states, which in doped crystals missed measurements by more, nearly always falling short, and sometimes had the wrong sign.", "The highest power factor is sought among the dopings of 10¹⁷ to 10²¹ per cm³ that give the coefficient the carriers' own sign, and leave the Fermi level within 0.5 eV of the gap.", "Doping only moves the Fermi level in the static crystal's bands, which is crude at 10²¹ per cm³. Phonon drag and polarons are left out, and whether the crystal can be so doped or so heated isn't calculated.", "The remaining notes are on the crystal's structure and ground state.", "r²SCAN puts Cu's and Ag's filled d levels too high, so such a compound's gap is typically 1 to 2 eV too narrow, and can close."], "caution": "Some of these results are doubtful; see the notes after them.", "structure": {"cell": {"a": 5.922, "b": 5.215, "c": 5.621, "beta": 99.43}, "sites": [["Ag", "2a", 0, 0, 0], ["Sc", "2d", 0.5, 0, 0.5], ["F", "4e", 0.1905, 0.1427, 0.3977], ["F", "4e", 0.3977, 0.6933, 0.2807]], "relaxed_in": "r²SCAN", "starting_structure": "a calculated one from the Alexandria database"}, "values": {"net_doping_per_cm3": [1e+18, 1e+19, 1e+20, 1e+21], "seebeck_coefficient_microvolt_per_K": {"300 K": [-435, -242, -85, null], "600 K": [-525, -328, -148, null], "900 K": [-578, -380, -192, null]}, "seebeck_coefficient_with_scattering_by_density_of_states_microvolt_per_K": {"300 K": [-385, -197, -58, null], "600 K": [-476, -281, -109, null], "900 K": [-528, -331, -148, null]}, "seebeck_coefficient_by_axis_microvolt_per_K": {"best conducting": {"300 K": [-435, -242, -86, null], "600 K": [-525, -329, -148, null], "900 K": [-578, -380, -192, null]}, "second": {"300 K": [-434, -241, -84, null], "600 K": [-524, -328, -148, null], "900 K": [-578, -381, -193, null]}, "third": {"300 K": [-435, -242, -85, null], "600 K": [-525, -328, -147, null], "900 K": [-577, -380, -191, null]}}, "conductivity_over_relaxation_time_1e18_per_ohm_m_s": {"300 K": [0.044, 0.44, 4.3, null], "600 K": [0.043, 0.43, 4.2, null], "900 K": [0.042, 0.42, 4.1, null]}, "conductivity_over_relaxation_time_by_axis_1e18_per_ohm_m_s": {"best conducting": {"300 K": [0.046, 0.45, 4.4, null], "600 K": [0.045, 0.45, 4.4, null], "900 K": [0.044, 0.43, 4.3, null]}, "second": {"300 K": [0.045, 0.44, 4.3, null], "600 K": [0.043, 0.43, 4.2, null], "900 K": [0.042, 0.42, 4.1, null]}, "third": {"300 K": [0.042, 0.41, 4.0, null], "600 K": [0.041, 0.41, 4.0, null], "900 K": [0.04, 0.39, 3.9, null]}}, "fermi_level_above_the_conduction_band_bottom_eV": {"300 K": [-0.06, 0.0, 0.12, null], "600 K": [-0.19, -0.06, 0.1, null], "900 K": [-0.33, -0.15, 0.07, null]}, "conductivity_mass_in_electron_masses": {"300 K": [0.64, 0.64, 0.66, null], "600 K": [0.66, 0.66, 0.67, null], "900 K": [0.68, 0.68, 0.69, null]}, "seebeck_mass_in_electron_masses": {"300 K": [0.63, 0.63, 0.64, null], "600 K": [0.64, 0.64, 0.64, null], "900 K": [0.64, 0.64, 0.64, null]}, "highest_power_factor_over_relaxation_time_1e10_W_per_m_K2_s": {"300 K": 3.3, "600 K": 9.2, "900 K": 16}, "doping_at_that_power_factor_per_cm3": {"300 K": 5e+19, "600 K": 1e+20, "900 K": 2e+20}, "seebeck_coefficient_at_that_power_factor_microvolt_per_K": {"300 K": -129, "600 K": -135, "900 K": -137}, "gap_of_these_bands_eV": 4.2}, "ground_state": {"method": "r²SCAN", "program": "dft", "energy_above_hull_meV_per_atom": 25, "magnetic_order": "none"}, "notes_on_the_results": {"notes": ["The bands are r²SCAN's, corrected by a fit to HSE06's own levels at 41 k-points. Near the edges the fit misses a point that is left out of it by about 1 meV, on average.", "The bands have a gap of 4.20 eV, against a gap of 2.69 eV in r²SCAN with spin–orbit coupling.", "Within 0.3 eV of their bottom, the conduction bands have minima at Γ (one valley).", "A null Seebeck coefficient at one doping is where the Fermi level would lie over 0.5 eV beyond the gap, which wasn't calculated."]}, "run_times": {"this_property": ["r²SCAN+SOC single point with band energies, 5 runs (12 atoms, 54 k-points): from 5 s (bands at 11 k-points) to 26 s (bands at 73 k-points) on 16 vCPUs, summing to 57 s.", "Gaussian-process model of a hybrid's correction to the bands, 3 runs: 1 s each on 4 vCPUs (Intel Xeon), summing to 3 s.", "HSE06+SOC single point with band energies, 2 runs (12 atoms, 24 k-points, light settings): 47 s (bands at 12 k-points) and 70 s (bands at 18 k-points) on 16 vCPUs.", "BoltzTraP2, band interpolation and Boltzmann transport (12 atoms, 7 bands, 146 irreducible k-points): 5 s on 4 vCPUs (Intel Xeon).", "BoltzTraP2, band interpolation and search for valleys (12 atoms, 7 bands, 146 irreducible k-points): 2 s on 4 vCPUs (Intel Xeon).", "Together these used 47 vCPU-minutes."]}}